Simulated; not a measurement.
{"formula": "CuPS3", "space_group": "C2/m", "property": "spin–orbit splittings at the band edges", "method": {"name": "r²SCAN with spin–orbit coupling", "program": "dft", "known_error": "In our tests on 11 semiconductors with no atom heavier than tellurium, r²SCAN's split-off energies were typically 5% under the measured ones (in Carrier and Wei, arXiv:cond-mat/0403409), while its gaps are usually too narrow, and its spin splittings have had only one test against measurement (Sakano et al., arXiv:1205.3005)."}, "notes": ["The bands, and so the gap, were made self-consistent with spin–orbit coupling, with no atom moved.", "The crystal has an inversion, which with time reversal keeps every level twofold, so no band's spins are split.", "Coordinates of k are in the reciprocal axes of the conventional cell.", "The remaining notes are on the crystal's structure and ground state.", "r²SCAN puts Cu's and Ag's filled d levels too high, so such a compound's gap is typically 0.6 to 1.1 eV too narrow, and can close."], "values": {"r²SCAN_gap_without_the_coupling_eV": 0.83, "r²SCAN_gap_with_the_coupling_eV": 0.83, "valence_top_at": "near k = (0, 0.67, 0)", "conduction_bottom_at": "zone-boundary point k = (1, 0, −0.5)", "valence_spin_splitting_meV": 0, "valence_spin_splitting_coefficient_α_eV_Å": 0, "conduction_spin_splitting_meV": 0, "conduction_spin_splitting_coefficient_α_eV_Å": 0}, "measured": ["Measured on CuPS3 (P42/mnm): band gap 2.2 eV (298 K, UV-vis diffuse reflectance)."], "structure": {"cell": {"a": 10.544, "b": 6.463, "c": 7.76, "beta": 125.71}, "sites": [["Cu", "4g", 0, 0.2512, 0], ["P", "4i", 0.3574, 0, 0.2883], ["S", "4h", 0, 0.2598, 0.5], ["S", "4i", 0.1534, 0, 0.2556], ["S", "4i", 0.3476, 0, 0.0188]], "relaxed_in": "r²SCAN", "starting_structure": "a calculated one from the Alexandria database"}, "ground_state": {"method": "r²SCAN", "program": "dft", "energy_above_hull_meV_per_atom": 65, "magnetic_order": "none"}, "notes_on_the_results": {"notes": ["Without the coupling, neither edge is a threefold level that lies clear of the other bands, so no split-off energy is given.", "The remaining notes are on the crystal's structure and ground state.", "The crystal lies 65 meV per atom above another structure of this formula, one from the Materials Project in space group P4_2/mnm."]}, "run_times": {"this_property": ["r²SCAN+SOC single point with band energies (10 atoms, 75 k-points, with a search for the band edges over many further k-points): 9 s on 16 vCPUs (AMD EPYC)."]}}